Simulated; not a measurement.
{"formula": "Y4RhIr3", "space_group": "P4/mmm", "property": "Bader charges", "method": {"name": "r²SCAN, with Bader's analysis of the density", "program": "our DFT code", "known_error": "In our tests on over 100 crystals, our DFT code's and VASP's mean charges of an element differed by 0.01 e in the median, and by about 0.3 e at most, in perchlorates, where our DFT code's match a calculation with all the electrons."}, "notes": ["Sites are numbered by element in the order of the structure's list, and are given only where an element's atoms differ by 0.05 e or more.", "A Bader charge is not an oxidation state: in a salt it's usually smaller, and in an alloy it also counts how the atoms share the space.", "Our own script averages the atoms' charges, and gives any maximum of the density on a bond between two like atoms of a non-metal or metalloid to those atoms.", "Electrons between the atoms, as in an electride, count as an atom's unless the density has a maximum there.", "The values leave out spin–orbit coupling."], "caution": "The crystal's structure or ground state is in some doubt; see the notes after the results.", "structure": {"cell": {"a": 4.859, "c": 6.758}, "sites": [["Y", "4i", 0, 0.5, 0.2503], ["Rh", "1a", 0, 0, 0], ["Ir", "1b", 0, 0, 0.5], ["Ir", "1c", 0.5, 0.5, 0], ["Ir", "1d", 0.5, 0.5, 0.5]], "relaxed_in": "r²SCAN", "starting_structure": "a calculated one from the Alexandria database"}, "values": {"mean_charges_e": {"Y": 1.68, "Rh": -1.36, "Ir": -1.78}, "charges_of_unlike_sites_e": {"Ir1": -1.8, "Ir2": -1.86, "Ir3": -1.69}, "mean_basin_volumes_Å3": {"Y": 13.8, "Rh": 23.9, "Ir": 26.8}}, "ground_state": {"method": "r²SCAN", "program": "our DFT code", "energy_above_hull_meV_per_atom": 2, "magnetic_order": "ferromagnetic", "kind_of_order_is_decided_in_this_method": false}, "notes_on_the_results": {"notes": ["The remaining notes are on the crystal's structure and ground state.", "The magnetic order is undecided, since the lowest states are too close to rank with confidence. DFT often gives a metal weak moments that the real one lacks, so this one's may not be real."]}, "run_times": {"this_property": ["Our DFT code, r²SCAN single point with Bader charges (8 atoms, 576 k-points, spin-polarised): 1.8 min on 4 vCPUs (AMD EPYC)."]}}